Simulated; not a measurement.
{"formula": "Mg14FeBi", "space_group": "P-6m2", "property": "orbital make-up of the electronic states", "method": {"name": "r²SCAN, with Löwdin's projections of the states", "program": "our DFT code", "known_error": "In our tests on 61 crystals, our DFT code and VASP agreed within 0.05 eV on a centre and 1 point on a share nine times in ten, but another choice of orbitals often changes a share by 10 to 60% of itself, and typically moves a centre by 0.1 eV, or by 0.3 for an early metal's d and 0.7 for a metal's p."}, "notes": ["Our DFT code projects the states on free atoms' orbitals, made orthogonal by Löwdin's method, and our own script averages over energy, so counts and shares are approximate.", "A shell's centre is the mean energy of the middle 80% of its filled states, over all its element's atoms, and its marks are the means around their 10% and 90% points. Its count includes its share of the bonds, so a formally empty shell has one too.", "Energies are from the Fermi level, and states are counted down to −12 eV, or −17 for Bi 6s and Bi 6p. A shell may have gaps between its marks, so its centre is a mean and needn't be a level. Weight in a distant band can pull a mark far out, and the centre too.", "Densities of states are of both spins, and are converged to about 5%, except beside narrow peaks and in dips. Those at the Fermi level are averaged over about 0.1 eV, so beside a steep edge they take in its tail.", "These states are calculated without spin–orbit coupling, which would split Bi 6p.", "The remaining notes are on the crystal's structure and ground state.", "r²SCAN puts the magnetic metals Cr, Fe and Co too low in energy beside many of their compounds, so one that has been made can seem unstable, most of all where that element is among its competing phases.", "r²SCAN can give a metal moments that are too large, or that the real one lacks, and can choose the wrong order."], "caution": "Some of these results are doubtful; see the notes after them.", "values": {"filled_shells": {"Fe 3d": {"electrons_per_atom": 6.7, "centre_eV": -3.0, "lower_mark_eV": -4.0, "upper_mark_eV": -0.6}, "Bi 6s": {"electrons_per_atom": 1.9, "centre_eV": -11.54, "lower_mark_eV": -11.9, "upper_mark_eV": -6.5}, "Bi 6p": {"electrons_per_atom": 4.7, "centre_eV": -3.43, "lower_mark_eV": -5.6, "upper_mark_eV": -1.0}}, "states_at_the_fermi_level_per_eV_per_atom": 0.42, "mean_states_per_eV_per_atom_in_ranges_from_the_fermi_level": {"−1.5 to 0 eV": 0.43, "−0.3 to 0 eV": 0.43, "0 to 0.3 eV": 0.43, "0 to 1.5 eV": 0.48}, "shares_at_the_fermi_level_percent": {"Fe 3d": 18, "Bi 6p": 6, "the rest": 75}, "states_at_the_fermi_level_per_eV_per_atom_of_its_element": {"Fe 3d": 1.25, "Bi 6s": 0.011, "Bi 6p": 0.41}}, "structure": {"cell": {"a": 6.312, "c": 10.237}, "sites": [["Mg", "2g", 0, 0, 0.2508], ["Mg", "3j", 0.8348, 0.1652, 0], ["Mg", "3k", 0.833, 0.167, 0.5], ["Mg", "6n", 0.4988, 0.5012, 0.2385], ["Fe", "1c", "1/3", "2/3", 0], ["Bi", "1d", "1/3", "2/3", 0.5]], "relaxed_in": "r²SCAN", "starting_structure": "a calculated one from the Alexandria database"}, "ground_state": {"method": "r²SCAN", "program": "our DFT code", "energy_above_hull_meV_per_atom": 106, "magnetic_order": "ferromagnetic", "kind_of_order_is_decided_in_this_method": false}, "notes_on_the_results": {"notes": ["Within 1.5 eV of the Fermi level the density of states, per eV and atom and averaged over about 0.1 eV, is highest (0.53) at +1.10 eV. Within 1.5 eV of the Fermi level it is lowest (0.39) at −0.35 eV.", "The rest of the states lies in shells that aren't named, such as most elements' outer s, or in no orbital, as between the atoms. At the Fermi level it is so large that the named shells are a poor description. Most metals' empty p shells aren't projected on, so their neighbours' counts and shares take in part of that weight.", "The remaining notes are on the crystal's structure and ground state.", "The magnetic order is undecided, since an order that lay near or below parallel spins in rougher runs has no final run on this structure.", "A distortion to a lower symmetry strains the crystal by up to 0.3% and shifts atoms by up to 0.02 Å, which is averaged out in the structure that is given."]}, "run_times": {"this_property": ["Our DFT code, r²SCAN single point with density of states, 2 runs (32 atoms, 462-point k-mesh for the density of states, spin-polarised): 19 min (270 k-points) and 22 min (96 k-points) on 16 vCPUs (Intel Xeon)."]}}